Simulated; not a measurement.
{"material": "Pt on InAlAs₂(001)", "family": "semiconductors under one contact", "design": {"semiconductor": "InAlAs2", "face": "(001)", "contact": "Pt"}, "name": "Pt on InAlAs₂(001)", "semiconductor": "InAlAs2", "semiconductor_face": "(001)", "contact": "Pt", "contact_structure": "fcc", "contact_space_group": "Fm-3m", "spin": "none, so any magnetic order is left out", "terminating_element": null, "segregated_element": null, "method": "Periodic cells of alternating semiconductor and contact, each with two interfaces and its own orientation of the contact, which takes the strain. The learned potential PET-MAD chose each cell's endings and arrangement. Our DFT code then relaxed all but the semiconductor's middle in r²SCAN (PAW, 480 eV). A barrier joins r²SCAN's Fermi level to the bulk's HSE06 band edges through the electrostatic potential in that middle, with spin–orbit coupling in the valence edge. It and the interface energy are means of the cell's two interfaces. The interface energy is against the bulk semiconductor and the strained contact, whose strain energy is the learned potential's, at the chemical potentials given, which are in the middle of any range that is left free, and against the pure element for any added atoms. That with no reservoir has each cell at the potentials that favour it least, of those that the two crystals allow with the difference between the two mixed elements held as given. A relaxation has settled once its forces are under 0.12 eV/Å and the next step promises under 0.03 eV, or once they are under 0.35 eV/Å and two steps have gained under 0.03 eV.", "check_against_measurements": {"summary": "The calculated electron barriers were compared with 84 published values, for cleanly laid metals and a few silicides on 16 semiconductors, and their difference between two semiconductors under one contact was 0.42 eV off (root mean square), or 0.38 eV without two partly finished cases. Diamond, SiC, GaN and ZnO were then set aside, as their barriers had been 0.6 to 1.2 eV off in separate checks of changing the contact, and on the other eleven it was 0.30 eV off, against 0.58 eV for predicting none, with barriers that were 0.16 eV too low on average, and nearly 0.4 eV on ZnS, ZnTe and CdTe. The difference between two contacts on one III–V crystal was worse than predicting none, and so was that between two nitrides or other such compounds on Si or Ge. On Ge, counting a later comparison, six of the seven contacts that were calculated under 0.35 eV measure 0.49 to 0.60. The ordered alloys, InAs, GaSb, AlSb, AlP, BP, BAs, BeTe, CdSe, the polar faces of CdS, compound contacts on any of these but Si and Ge, hole barriers, interface energies and the effect of changing the face are unchecked.", "properties": {"electron barrier": {"bar": "missed, with an error in a change of 0.42 eV, against a bar of 0.40 and 1.50 for predicting no change, once two partly finished cases are counted", "least_change_taken_as_resolved": "0.45 eV"}}, "failed": {"a barrier's change between two contacts on one III–V crystal": "an error in a change of 0.22 eV, against a bar of 0.40 and 0.17 for predicting no change", "a barrier's change between two nitrides or other such compounds on Si or Ge": "an error in a change of 0.36 eV, against a bar of 0.40 and 0.26 for predicting no change"}}, "notes": ["arsenic's chemical potential is against its layers as r²SCAN relaxed them, which lie much further apart than in grey arsenic", "every interface is clean and at 0 K; the search lets the outer 3 to 4 Å of each crystal mix, which for a reactive metal can take up most or all of the contact, as that may be only 11 Å thick", "the search is short and can miss the lowest arrangement, and the barriers have no image lowering or band bending", "the k-mesh is shifted to leave out the zone's centre, so states at a band's very edge aren't sampled; a negative barrier means that the Fermi level lies in the band, and its size is rough", "VASP supplied the band edges' small steps from the k-mesh to the true extrema, and the spin–orbit shift", "the two mixed elements' chemical potentials differ as the energies of formation of InAs and AlAs do, or as nearly as the contact allows", "InAlAs₂ is an ordered crystal, which stands for the alloy with equal parts"], "caution": "Some of these results are doubtful; see the notes after them.", "electron_barrier_eV": 0.58, "hole_barrier_eV": 0.78, "hse06_band_gap_eV": 1.36, "interface_energy_J_per_m2": -1.51, "interface_energy_with_no_reservoir_J_per_m2": -1.29, "values_are": "means over the cells", "cells_without_a_result": 0, "barrier_standard_error_eV": 0.14, "barrier_standard_error_is": "from the 0.14 eV by which such a contact's cells usually scatter", "chemical_potentials_against_the_elements_eV": {"In": -0.37, "Al": -0.85, "As": -0.37, "Pt": 0.0}, "cells": [{"contact_face": "(100)", "contact_strains_percent": [-0.6, -0.6], "area_angstrom2": 69.1, "formula": "Al22As33In16Pt64", "electron_barrier_eV": 0.58, "hole_barrier_eV": 0.78, "interface_energy_J_per_m2": -1.51, "rough_electron_barriers_at_the_semiconductors_upper_and_lower_faces_from_the_field_in_its_middle_eV": [0.49, 0.67], "depth_of_the_deepest_atom_whose_bonding_differs_from_the_bulks_angstrom": 4.6, "k_mesh": [4, 4, 1], "largest_force_eV_per_angstrom": 0.142, "relaxation_settled": true, "thickest_mixed_layer_angstrom": 3.4, "contact_atoms": 64, "contact_atoms_over_3.6_angstrom_from_the_semiconductors": 27, "structure_from_the_learned_potential": {"lattice_angstrom": [[8.311, 0.0, 0.0], [0.0, 8.311, 0.0], [3.385, -3.829, 38.82]], "species": ["Pt", "Pt", "Pt", "Pt", "Pt", "Pt", "Pt", "Pt", "Pt", "Al", "Al", "As", "Al", "Al", "Pt", "Pt", "Pt", "Pt", "Pt", "Al", "Pt", "As", "Pt", "As", "As", "Pt", "As", "Pt", "In", "In", "In", "In", "As", "As", "As", "As", "Al", "Al", "Al", "Al", "As", "As", "As", "As", "In", "In", "In", "In", "As", "As", "As", "As", "Al", "Al", "Al", "Al", "As", "As", "As", "As", "In", "In", "In", "In", "As", "As", "As", "As", "Al", "Al", "Al", "Al", "As", "As", "As", "As", "In", "In", "In", "In", "As", "As", "As", "Pt", "Pt", "Pt", "As", "Pt", "Pt", "Pt", "Pt", "Pt", "Pt", "Pt", "Al", "Al", "Al", "Al", "Al", "Pt", "Pt", "Pt", "Pt", "Pt", "Pt", "Pt", "Pt", "Pt", "Pt", "Pt", "Pt", "Pt", "Pt", "Pt", "Pt", "Pt", "Pt", "Pt", "Pt", "Pt", "Pt", "Pt", "Pt", "Pt", "Pt", "Pt", "Pt", "Pt", "Pt", "Pt", "Pt", "Pt", "Pt", "Pt", "Pt"], "cartesian_positions_angstrom": [[6.855, 5.752, -16.885], [4.093, 0.198, -16.875], [1.344, 5.778, -16.903], [4.008, 2.966, -16.862], [4.089, 5.704, -16.884], [1.347, 3.021, -16.783], [1.361, 0.228, -16.767], [6.842, 2.97, -16.747], [6.913, 0.202, -16.627], [5.284, 1.615, -15.27], [5.432, 7.026, -15.262], [0.166, 1.687, -15.16], [0.069, 6.988, -15.133], [2.576, 4.49, -15.091], [2.861, 7.186, -14.8], [8.157, 4.433, -14.809], [5.135, 4.201, -14.695], [6.741, 6.501, -13.182], [4.82, 0.153, -13.167], [4.133, 5.846, -12.998], [1.169, 5.998, -12.989], [4.481, 2.535, -12.898], [0.768, 1.704, -12.595], [2.342, 8.151, -12.522], [8.176, 3.972, -12.454], [2.647, 3.878, -12.21], [7.022, 0.324, -11.991], [5.836, 4.211, -11.869], [2.152, 5.911, -10.361], [1.997, 2.197, -10.212], [6.366, 6.23, -10.224], [6.204, 2.295, -10.076], [4.188, 6.272, -8.686], [0.131, 6.244, -8.648], [4.073, 2.014, -8.594], [-0.005, 2.118, -8.522], [0.019, -0.006, -7.257], [0.018, 4.208, -7.215], [4.126, 8.276, -7.239], [4.154, 4.171, -7.304], [6.233, -0.014, -5.926], [6.221, 4.163, -5.922], [2.069, -0.005, -5.886], [2.106, 4.167, -5.903], [6.233, 6.233, -4.298], [6.233, 2.078, -4.298], [2.078, 6.233, -4.298], [2.078, 2.078, -4.298], [0.0, 6.233, -2.695], [0.0, 2.078, -2.695], [4.156, 6.233, -2.695], [4.156, 2.078, -2.695], [0.0, 0.0, -1.348], [0.0, 4.156, -1.348], [4.156, 8.311, -1.348], [4.156, 4.156, -1.348], [6.233, 0.0, 0.0], [6.233, 4.156, 0.0], [2.078, 0.0, 0.0], [2.078, 4.156, 0.0], [6.233, 6.233, 1.603], [6.233, 2.078, 1.603], [2.078, 6.233, 1.603], [2.078, 2.078, 1.603], [0.0, 6.233, 3.206], [0.0, 2.078, 3.206], [4.156, 6.233, 3.206], [4.156, 2.078, 3.206], [0.0, 0.0, 4.554], [0.0, 4.156, 4.554], [4.156, 8.311, 4.554], [4.156, 4.156, 4.554], [6.222, 0.075, 5.906], [6.253, 4.184, 5.96], [2.115, -0.238, 5.899], [2.036, 4.188, 5.887], [1.999, 1.961, 7.22], [2.064, 6.083, 7.773], [6.549, 6.318, 7.477], [6.263, 2.108, 7.612], [3.931, 2.963, 8.882], [0.201, 0.65, 9.005], [5.054, 7.024, 9.711], [0.039, 6.609, 9.421], [3.589, 5.109, 9.773], [1.962, 1.977, 9.97], [7.454, 4.547, 10.216], [4.629, 1.025, 10.265], [7.055, 2.167, 10.211], [2.48, 7.443, 10.428], [6.098, 6.001, 11.718], [0.605, 3.513, 11.85], [3.495, 3.279, 11.85], [0.419, 0.452, 11.741], [6.184, 0.447, 12.165], [3.416, 5.945, 12.206], [6.018, 3.37, 12.269], [0.506, 6.159, 12.115], [3.155, 0.708, 12.25], [4.697, 7.46, 13.765], [7.463, 1.932, 13.821], [1.948, 4.747, 13.844], [1.929, 7.487, 13.794], [7.476, 4.718, 13.878], [4.718, 1.879, 13.889], [1.89, 1.986, 13.912], [4.714, 4.695, 13.951], [7.468, 7.456, 13.885], [6.108, 3.304, 15.958], [6.079, 0.558, 15.902], [6.097, 6.076, 15.896], [3.298, 3.323, 15.929], [3.305, 0.532, 15.911], [3.283, 6.106, 15.915], [0.523, 3.348, 15.946], [0.551, 0.555, 15.898], [0.56, 6.088, 15.95], [4.695, 1.933, 17.905], [4.702, 7.463, 17.876], [4.698, 4.711, 17.933], [1.925, 1.93, 17.917], [1.932, 7.475, 17.962], [1.928, 4.713, 17.956], [7.483, 1.927, 17.924], [7.478, 7.469, 17.883], [7.467, 4.707, 17.984], [3.331, 0.539, 19.921], [3.321, 6.088, 19.962], [3.31, 3.335, 19.918], [0.549, 0.52, 19.933], [0.567, 6.075, 19.981], [0.577, 3.314, 19.934], [6.077, 0.524, 19.855], [6.075, 6.108, 19.945], [6.078, 3.305, 19.931]]}, "structure_relaxed_in_r2scan": {"lattice_angstrom": [[8.311, 0.0, 0.0], [0.0, 8.311, 0.0], [3.43, -3.752, 38.854]], "species": ["Pt", "Pt", "Pt", "Pt", "Pt", "Pt", "Pt", "Pt", "Pt", "Al", "Al", "As", "Al", "Al", "Pt", "Pt", "Pt", "Pt", "Pt", "Al", "Pt", "As", "Pt", "As", "As", "Pt", "As", "Pt", "In", "In", "In", "In", "As", "As", "As", "As", "Al", "Al", "Al", "Al", "As", "As", "As", "As", "In", "In", "In", "In", "As", "As", "As", "As", "Al", "Al", "Al", "Al", "As", "As", "As", "As", "In", "In", "In", "In", "As", "As", "As", "As", "Al", "Al", "Al", "Al", "As", "As", "As", "As", "In", "In", "In", "In", "As", "As", "As", "Pt", "Pt", "Pt", "As", "Pt", "Pt", "Pt", "Pt", "Pt", "Pt", "Pt", "Al", "Al", "Al", "Al", "Al", "Pt", "Pt", "Pt", "Pt", "Pt", "Pt", "Pt", "Pt", "Pt", "Pt", "Pt", "Pt", "Pt", "Pt", "Pt", "Pt", "Pt", "Pt", "Pt", "Pt", "Pt", "Pt", "Pt", "Pt", "Pt", "Pt", "Pt", "Pt", "Pt", "Pt", "Pt", "Pt", "Pt", "Pt", "Pt", "Pt"], "cartesian_positions_angstrom": [[6.839, 5.729, -16.985], [4.079, 0.083, -16.914], [1.315, 5.751, -16.962], [3.945, 2.832, -16.939], [4.07, 5.587, -16.884], [1.319, 3.052, -16.687], [1.362, 0.203, -16.76], [6.76, 2.939, -16.707], [6.906, 0.17, -16.55], [5.204, 1.515, -15.255], [5.422, 6.93, -15.272], [0.186, 1.641, -15.139], [0.071, 6.939, -15.146], [2.443, 4.514, -14.995], [2.824, 7.081, -14.807], [7.961, 4.462, -14.806], [4.942, 4.058, -14.696], [6.753, 6.479, -13.237], [4.787, 0.077, -13.136], [4.187, 5.843, -12.986], [1.093, 5.886, -12.95], [4.549, 2.428, -12.821], [0.838, 1.697, -12.601], [2.342, 8.058, -12.504], [8.098, 3.876, -12.471], [2.785, 3.884, -12.225], [7.073, 0.272, -11.992], [5.82, 4.196, -11.826], [2.181, 5.927, -10.389], [2.023, 2.206, -10.242], [6.387, 6.26, -10.256], [6.209, 2.193, -10.102], [4.203, 6.294, -8.692], [0.149, 6.253, -8.649], [4.078, 2.037, -8.586], [0.008, 2.126, -8.54], [0.025, 0.0, -7.266], [0.02, 4.218, -7.227], [4.125, 8.287, -7.235], [4.164, 4.198, -7.313], [6.24, -0.006, -5.918], [6.226, 4.166, -5.914], [2.067, 0.0, -5.876], [2.11, 4.167, -5.9], [6.233, 6.233, -4.298], [6.233, 2.078, -4.298], [2.078, 6.233, -4.298], [2.078, 2.078, -4.298], [0.0, 6.233, -2.695], [0.0, 2.078, -2.695], [4.156, 6.233, -2.695], [4.156, 2.078, -2.695], [0.0, 0.0, -1.348], [0.0, 4.156, -1.348], [4.156, 8.311, -1.348], [4.156, 4.156, -1.348], [6.233, 0.0, 0.0], [6.233, 4.156, 0.0], [2.078, 0.0, 0.0], [2.078, 4.156, 0.0], [6.233, 6.233, 1.603], [6.233, 2.078, 1.603], [2.078, 6.233, 1.603], [2.078, 2.078, 1.603], [0.0, 6.233, 3.206], [0.0, 2.078, 3.206], [4.156, 6.233, 3.206], [4.156, 2.078, 3.206], [0.0, 0.0, 4.554], [0.0, 4.156, 4.554], [4.156, 8.311, 4.554], [4.156, 4.156, 4.554], [6.214, 0.119, 5.897], [6.247, 4.156, 5.972], [2.128, -0.236, 5.893], [2.034, 4.227, 5.896], [1.963, 1.978, 7.207], [2.057, 6.12, 7.812], [6.522, 6.335, 7.426], [6.171, 2.104, 7.685], [3.854, 2.976, 8.889], [0.155, 0.743, 8.859], [5.1, 7.062, 9.726], [-0.004, 6.691, 9.364], [3.639, 5.155, 9.767], [1.955, 1.871, 10.01], [7.534, 4.564, 10.155], [4.633, 1.048, 10.272], [7.054, 2.176, 10.286], [2.409, 7.421, 10.514], [6.213, 6.02, 11.693], [0.655, 3.534, 11.799], [3.526, 3.259, 11.852], [0.454, 0.506, 11.855], [6.212, 0.478, 12.171], [3.456, 5.93, 12.197], [6.026, 3.377, 12.275], [0.576, 6.198, 12.107], [3.199, 0.697, 12.283], [4.742, 7.454, 13.717], [7.487, 1.968, 13.854], [1.977, 4.751, 13.829], [1.961, 7.5, 13.85], [7.52, 4.726, 13.844], [4.749, 1.871, 13.941], [1.924, 2.018, 13.954], [4.736, 4.708, 13.965], [7.497, 7.46, 13.934], [6.123, 3.303, 15.955], [6.098, 0.542, 15.93], [6.125, 6.074, 15.906], [3.32, 3.341, 15.958], [3.323, 0.536, 15.944], [3.31, 6.118, 15.902], [0.534, 3.363, 15.958], [0.572, 0.568, 15.916], [0.583, 6.097, 15.976], [4.716, 1.938, 17.93], [4.707, 7.456, 17.886], [4.706, 4.728, 17.927], [1.93, 1.944, 17.933], [1.951, 7.483, 17.994], [1.955, 4.745, 17.968], [7.497, 1.915, 17.96], [7.494, 7.469, 17.915], [7.48, 4.706, 17.99], [3.346, 0.543, 19.933], [3.329, 6.135, 20.065], [3.326, 3.405, 19.914], [0.572, 0.504, 19.969], [0.602, 6.065, 20.002], [0.59, 3.328, 19.932], [6.078, 0.506, 19.888], [6.045, 6.093, 19.945], [6.091, 3.323, 19.936]]}}], "notes_on_the_results": {"notes": ["in its cell the two crystals have mixed, so the interface isn't abrupt: the barrier there is that of the mixed layer found, and not of the contact's own crystal and face, and the interface energy includes the heat of that reaction, as far as this thin cell and short search let it go", "the search could add or remove atoms at the chemical potentials given, as if from a reservoir, and the interface energy includes what that gained; had the two crystals been their only source, with pure elements left over or the alloy's proportions shifted, the same cells would give −1.29 J/m², or less if those elements reacted in turn", "along (001) this ordered alloy is a stack of pure planes, and the search tried only three of each face's four endings, so which parent compound's layer meets the contact, and a surplus of up to a plane, may come from that limit or from only a slight preference"]}, "run_times": ["structure search with the learned potential PET-MAD, 5 runs (131 to 140 atoms): 554 to 679 s each on 16 vCPUs (AMD EPYC).", "r²SCAN relaxation in our DFT code (135 atoms): 895 s on 16 vCPUs (Intel Xeon).", "r²SCAN single point in our DFT code (135 atoms): 1,326 s on 16 vCPUs (Intel Xeon)."]}